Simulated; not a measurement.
{"formula": "CaZn", "space_group": "Cmcm", "property": "thermal expansion", "method": {"name": "the quasi-harmonic approximation to first order (Grüneisen's relation), by finite displacements in r²SCAN", "program": "The DFT code for the forces and stresses, with our own scripts for the phonons and their sums", "known_error": "In our test of r²SCAN on 24 metals, mostly elements, the mean coefficient near 300 K was typically 10% from the measured one, and nine in ten were within 27%, while along an axis r²SCAN and PBEsol differed by up to 7 × 10⁻⁶/K in seven metals, and by 17 in a layered one."}, "notes": ["The phonons are frozen waves at 4 special wavevectors, in supercells of up to 24 atoms, with the crystal pulled and pushed by up to 0.8%.", "The modes and the stiffness are kept as at 0 K, so above 300 K a real crystal's coefficient usually rises further than these do.", "The full quasi-harmonic approximation, which lets the crystal soften as it swells, is no surer than the first order. Here the full approximation takes each frequency as a straight line in the strain. In our test on seven cubic crystals, a fifth to a third of its rise over the first-order value came from that simplification.", "In our test, a finer set of wavevectors typically moved the Grüneisen parameter of a group of modes by under 0.1, but by up to 0.4, and its mean frequency by up to 6%.", "The listed modes are at the volume of 0 K, and their Grüneisen parameters are for pressure from all sides. A single mode's is less sure than a group's, above all at a low frequency.", "In a metal the axes are much less sure than their mean.", "Left out are defects, melting and other changes of phase, and any anharmonicity beyond the modes' shift with strain.", "A mean coefficient is over the directions, and at one temperature unless a range is named. The bulk moduli are Reuss's bound. Those at 0 and 300 K are the static lattice's at those temperatures' volumes, so they have only the softening that comes from swelling. The modes are grouped by frequency, and their Grüneisen parameters are weighted by heat capacity. Those, the thermal pressures and any compliances are at the volume of 0 K with zero-point motion, and the mean coefficient is the thermal pressure over three times the modulus there.", "Wavevectors q are in the reciprocal axes of the conventional cell. After ≡ comes the shortest equivalent one."], "values": {"mean_linear_expansion_at_300_K_1e-6_per_K": 20, "expansion_by_axis_at_300_K_1e-6_per_K": {"a": 19.7, "b": 43, "c": -1.4}, "thermal_pressure_by_axis_at_300_K_MPa_per_K": {"a": 1.9, "b": 2.4, "c": 1.7}, "compliances_at_0_K_per_TPa": {"S11": 52.5, "S22": 44.1, "S33": 29.6, "S12": -23.1, "S13": -14.4, "S23": -10.6}, "mean_linear_expansion_by_temperature_1e-6_per_K": {"100 K": 16.0, "200 K": 19.6, "300 K": 20, "400 K": 21, "500 K": null, "700 K": null, "1000 K": null, "1300 K": null}, "mean_linear_expansion_from_300_to_1000_K_1e-6_per_K": null, "fully_quasi_harmonic_expansion_at_300_K_1e-6_per_K": 23, "electrons_part_of_expansion_1e-6_per_K": 0.1, "mean_gruneisen_parameter_at_300_K": 1.31, "mean_frequency_by_third_of_the_modes_cm-1": {"lowest": 80, "middle": 123, "highest": 162}, "gruneisen_parameter_by_third_of_the_modes": {"lowest": 1.1, "middle": 1.4, "highest": 1.5}, "part_of_mean_expansion_by_third_of_the_modes_1e-6_per_K": {"lowest": 5.9, "middle": 7.0, "highest": 7.5}, "thermal_pressure_at_300_K_MPa_per_K": 2.0, "zero_point_swelling_percent_of_volume": 0.58, "volume_at_300_K_Å3_per_atom": 26.66, "density_at_300_K_g_per_cm3": 3.28, "static_bulk_modulus_GPa": 34, "bulk_modulus_at_0_K_GPa": 33, "bulk_modulus_at_300_K_GPa": 32, "heat_capacity_at_constant_pressure_at_300_K_J_per_K_mol_atoms": 25.3, "specific_heat_at_300_K_J_per_g_K": 0.48, "electrons_part_of_heat_capacity_J_per_K_mol_atoms": 0.5, "calculated_wavevectors": [{"at": "q = (1, 0, 0) ≡ (0, 1, 0)", "percent_of_zone": 16.7, "modes_as_cm-1_and_gruneisen_parameter": [[57, 0.4], [61, 1.0], [83, 2.7], [99, 0.6], [101, 1.0], [111, 1.8], [126, 1.4], [134, 1.3], [158, 1.7], [159, 1.5], [168, 1.6], [173, 1.26]]}, {"at": "q = (1, 0, 1/2) ≡ (0, 1, 1/2)", "percent_of_zone": 16.7, "modes_as_cm-1_and_gruneisen_parameter": [[82, 1.9], [82, 1.9], [95, 1.2], [95, 1.2], [108, 1.0], [108, 1.0], [139, 1.4], [139, 1.4], [142, 1.3], [142, 1.3], [167, 1.3], [167, 1.3]]}, {"at": "q = (1/3, 2/3, 0)", "percent_of_zone": 33.3, "modes_as_cm-1_and_gruneisen_parameter": [[48, 0.3], [73, 1.9], [76, 1.4], [103, 1.0], [110, 1.4], [125, 1.2], [134, 1.8], [141, 1.6], [143, 1.4], [162, 1.7], [164, 1.2], [170, 1.67]]}, {"at": "q = (1/3, 2/3, 1/2)", "percent_of_zone": 33.3, "modes_as_cm-1_and_gruneisen_parameter": [[75, 0.2], [75, 0.2], [91, 1.7], [91, 1.7], [113, 1.1], [113, 1.1], [128, 1.4], [128, 1.4], [162, 1.5], [162, 1.5], [173, 1.67], [173, 1.67]]}]}, "measured": ["Measured: density 3.23 g/cm³ (CrB type, X-ray density, X-ray diffraction)."], "structure": {"cell": {"a": 4.216, "b": 11.246, "c": 4.411}, "sites": [["Ca", "4c", 0, 0.1453, 0.25], ["Zn", "4c", 0, 0.4391, 0.25]], "relaxed_in": "r²SCAN", "starting_structure": "a calculated one from the Materials Project"}, "ground_state": {"method": "r²SCAN", "program": "dft", "energy_above_hull_meV_per_atom": 0, "magnetic_order": "none"}, "notes_on_the_results": {"notes": ["The wavevectors were chosen by the learned potentials PET-OMAD and PET-MAD, which give 34.4 and 21.7 × 10⁻⁶/K for the mean coefficient at 300 K, on structures that the potentials relaxed and DFT didn't. To judge by them, this set may miss the mean coefficient by 0.2 × 10⁻⁶/K, and an axis by 3.8.", "By 500 K its length along an axis has changed by over 1.7%, beyond which this first-order theory isn't trusted. At face value, and if the crystal stays solid, its mean coefficients in 10⁻⁶/K are 20.9 at 500 K, 21.1 at 700 K, 21.2 at 1000 K, 21.3 at 1300 K and an average of 21.0 from 300 to 1000 K, none of which is counted as a result.", "No mode at these wavevectors has a negative Grüneisen parameter.", "In DFT the crystal has no imaginary mode at the wavevectors that were calculated for these numbers, near the volume that zero-point motion gives it. The electrons are smeared by 0.25 eV, which can hide an instability that comes from states near the Fermi level. The crystal is stable throughout the zone in the learned potentials PET-OMAD, PET-MAD and PET-OMat, on structures that the potentials relaxed and DFT didn't.", "A separate calculation of its harmonic spectrum, by frozen waves, found no imaginary mode at its own wavevectors."]}, "run_times": {"this_property": ["The learned potential PET-OMAD, relaxation, and quasi-harmonic phonons in supercells (4-atom unit cell): 2.0 min on 4 vCPUs (AMD EPYC).", "The learned potential PET-MAD, relaxation, and quasi-harmonic phonons in supercells (4-atom unit cell): 3.0 min on 4 vCPUs (AMD EPYC).", "The learned potential PET-OMat, relaxation, and quasi-harmonic phonons in supercells (4-atom unit cell): 2.1 min on 4 vCPUs (AMD EPYC).", "r²SCAN single point, 50 runs: from 24 s (4 atoms, 1,350 k-points) to 37 s (8 atoms, 140 k-points) on 4 vCPUs (AMD EPYC), summing to 26 min.", "r²SCAN single point, 42 runs (24 atoms): from 25 s (48 k-points) to 57 s (60 k-points) on 16 vCPUs (AMD EPYC), summing to 25 min.", "Together these used 9.0 vCPU-hours."]}}